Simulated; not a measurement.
{"formula": "C6H4CoN4O2", "space_group": "P2_12_12_1", "property": "altermagnetism and spin splitting", "method": {"name": "r²SCAN+rVV10", "program": "dft", "known_error": "Its classing of a given order agreed with a second analysis for all 137 antiferromagnets in our tests, and r²SCAN overstated the largest splitting by 40% in the one metal that we set against photoemission (Yang et al., arXiv:2405.12575)."}, "notes": ["These values belong to the calculated collinear order, which may well not be the real one, and another order would have others.", "The remaining notes are on the crystal's structure and ground state.", "r²SCAN makes azides too stable beside N₂. So an azide can seem stable though the real one would release energy by giving off N₂.", "Without a U, the gap in r²SCAN+rVV10 of a compound with moments on an open d shell can be several times too narrow.", "r²SCAN+rVV10 can choose the wrong magnetic order, or give one to a crystal that really has none."], "caution": "Some of these results are doubtful; see the notes after them.", "values": {"is_altermagnet": true, "largest_spin_moment_within_a_sphere_μB": 2.44, "wave_type": "d", "mean_splitting_in_the_top_1_eV_of_filled_states_eV": 0.002, "mean_splitting_in_the_bottom_1_eV_of_empty_states_eV": 0.005, "largest_splitting_in_those_filled_states_eV": 0.027, "is_clearly_below_other_sorts_of_order": false, "best_other_order_less_best_altermagnet_meV_per_magnetic_atom": 0.3}, "structure": {"cell": {"a": 5.948, "b": 9.765, "c": 12.542}, "sites": [["Co", "4a", 0.1901, 0.1797, 0.4924], ["C", "4a", 0.0214, 0.5411, 0.4873], ["C", "4a", 0.0599, 0.6431, 0.8144], ["C", "4a", 0.0532, 0.609, 0.698], ["C", "4a", 0.0991, 0.0125, 0.8391], ["C", "4a", 0.178, 0.6384, 0.5179], ["C", "4a", 0.1967, 0.6718, 0.6251], ["O", "4a", 0.0935, 0.0912, 0.6281], ["O", "4a", 0.2123, 0.7217, 0.846], ["N", "4a", 0.1151, 0.6853, 0.0743], ["N", "4a", 0.1125, 0.9773, 0.9421], ["N", "4a", 0.1383, 0.6739, 0.1697], ["N", "4a", 0.1616, 0.6606, 0.2596], ["H", "4a", 0.0031, 0.5105, 0.4047], ["H", "4a", 0.2097, 0.9598, 0.7843], ["H", "4a", 0.18, 0.2548, 0.153], ["H", "4a", 0.2159, 0.3151, 0.9579]], "relaxed_in": "r²SCAN+rVV10", "starting_structure": "a measured one from the Crystallography Open Database"}, "ground_state": {"method": "r²SCAN+rVV10", "program": "dft", "energy_above_hull_meV_per_atom": 276, "magnetic_order": "antiferromagnetic"}, "notes_on_the_results": {"notes": ["In the calculated order, spins are parallel out to 5.95 Å, and opposed in all of the Co–Co pairs at 7.22 Å and in all at 8.12 Å. The real crystal's pattern can be another.", "It is an altermagnet, of d-wave type. No translation or inversion takes one spin's atoms to the other's, but a twofold screw rotation does. So the two spins' bands are split, with a sign that changes across two surfaces through Γ. Of the orders that were searched, the best that isn't an altermagnet lies within 0.5 meV per Co of it, which is too close to rank. That compares the best order of each sort on the structure and k-points of the search's rougher runs, and so leaves out what each gains by relaxing. The two oppose about the same shares of the near pairs of spins, so a list of orders by those shares may show them as one. An order that alternates from cell to cell is no altermagnet. For each of the 7 distinct ways to double the cell, the one that is most like this order was also run, with no atom moved from this order's own relaxed structure. The lowest of those, which alternates across the (001) planes, lies within 0.5 meV per Co of it, which is too close to rank. The energy that is given for the best other order counts the lowest of the doubled cells too.", "The splittings leave out spin–orbit coupling, and are between each band and the same band of the other spin at its k-point. A mean splitting is over a mesh of 251 k-points that is skewed to keep off the planes where symmetry allows no splitting. The largest splitting found in the top 1 eV of the filled states is 0.027 eV, between −0.37 and −0.35 eV from the valence top, at a point near k = (0.03, 0.28, 0.28). Bands are paired in order of energy, which understates a splitting where they cross. Here k is in the reciprocal axes of the conventional cell.", "The remaining notes are on the crystal's structure and ground state.", "Its volume ends 6% smaller than in the measured structure from which it began."]}, "run_times": {"this_property": ["r²SCAN+rVV10 single point with band energies (68 atoms, 60 k-points, bands at 125 k-points, spin-polarised): 3.8 min on 16 vCPUs (AMD EPYC).", "r²SCAN+rVV10 single point, 8 runs (spin-polarised): from 63 s (68 atoms, 32 k-points) to 2.1 min (136 atoms, 16 k-points) on 16 vCPUs (AMD EPYC), summing to 13 min.", "Together these used 4.5 vCPU-hours."]}}